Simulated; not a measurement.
{"formula": "Co2VGa", "space_group": "Fm-3m", "property": "relaxed structure and ground state", "method": {"name": "RPBE", "program": "dft", "in_general": "The crystal is relaxed with density functional theory in a plane-wave PAW code, using RPBE, a GGA functional, with spin. DFT starts from a learned potential's guess (PET-MAD or PET-OMat) where that lies near the starting structure, and from the starting structure too where the guess goes far. A few collinear magnetic orders are tried wherever a moment survives, and the relaxation keeps the starting symmetry unless such an order lowers it. All this is at 0 K, for perfectly ordered crystals, without zero-point energy, spin–orbit coupling, a Hubbard U or long-range dispersion forces."}, "structure": {"cell": {"a": 5.81}, "sites": [["Co", "8c", 0.25, 0.25, 0.25], ["V", "4a", 0, 0, 0], ["Ga", "4b", 0.5, 0.5, 0.5]], "relaxed_in": "RPBE", "starting_structure": "a measured one from the Crystallography Open Database", "before_relaxation": {"space_group": "Fm-3m", "cell": {"a": 5.782}, "sites": [["Co", "8c", 0.25, 0.25, 0.25], ["V", "4a", 0, 0, 0], ["Ga", "4b", 0.5, 0.5, 0.5]]}}, "values": {"volume_Å3_per_atom": 12.26, "density_g_per_cm3": 8.08, "formation_energy_eV_per_atom": -0.284, "band_gap_eV": 0.0, "magnetic_order": "ferromagnetic", "net_spin_moment_μB_per_formula_unit": 2.0, "largest_atomic_spin_moment_μB": 0.98}, "measured": ["Measured at an unlisted temperature: a = 5.782 Å (Dopovidi Akademii Nauk Ukrains'koi RSR, page 1329, 1962; COD 1524871). The relaxed volume is 1.5% larger."], "notes_on_the_results": {"notes": ["Relaxed Co₂VGa: space group Fm-3m, 4 atoms in the primitive cell, 12.26 Å³ per atom, 8.08 g/cm³", "Neighbours: Co has 4 Ga at 2.52 Å, 4 V at 2.52 Å and 6 Co at 2.91 Å. V has 8 Co at 2.52 Å and 6 Ga at 2.91 Å. Ga has 8 Co at 2.52 Å and 6 V at 2.91 Å.", "Formation energy: −0.284 eV per atom, from ferromagnetic hcp Co (space group P6_3/mmc), bcc V (space group Im-3m) and α-Ga (space group Cmce).", "Magnetism: ferromagnetic, with a net moment of 2.00 μB per formula unit (μ₀M = 0.475 T). The moments within atomic spheres, whose radii are about 0.4 of each atom's shortest bond and so grow with it, are Co 0.98, V 0.14 μB.", "This is the lowest state found from eight collinear starts. On the structure relaxed from parallel spins, rougher runs with fewer k-points give the states these energies in meV per Co, by the share of Co–Co pairs that are opposed: parallel, 0; 1/6 at 2.91 Å, +46; half at 2.91 Å, +80; 2/3 at 2.91 Å, +80; all at 2.91 Å (0.2 μB on Co), +143. With the full k-points, the best other state of short period (1/3 at 2.91 Å) lies 78 meV per Co higher. An order that turns over less often, as with two layers up and two down, or unevenly, as with one spin in four, lies closer to parallel spins, at +46 meV per Co in the rougher runs, but isn't counted as the best other state. The list leaves out further states, from +80 up.", "Band gap (RPBE): none, so it is a metal. The density of states at the Fermi level, averaged over about 0.1 eV, is 0.39 per eV per atom. Its spin polarisation is 99%, in favour of the majority spin. It is a half-metal: the minority spin has a gap of 0.21 eV, with the Fermi level 0.14 eV above the gap's lower edge."]}, "run_times": {"this_calculation": ["RPBE single point, 10 runs: from 5 s (4 atoms, 6×6×6 k-mesh, spin-polarised) to 26 s (16 atoms, 216 k-points, spin-polarised, light settings) on 4 vCPUs (Intel Xeon), summing to 1.8 min.", "RPBE relaxation, 7 runs: from 5 s (4 atoms, 9×9×9 k-mesh, 5 steps) to 58 s (8 atoms, 392 k-points, spin-polarised, 11 steps) on 4 vCPUs (Intel Xeon), summing to 2.5 min.", "RPBE relaxation (8 atoms, 864 k-points, spin-polarised, 4 steps): 11 s on 16 vCPUs (Intel Xeon).", "RPBE single point (4 atoms, 9×9×9 k-mesh, spin-polarised, light settings): 8 s on 4 vCPUs (Intel Xeon).", "RPBE single point (8 atoms, 864 k-points, spin-polarised): 2.1 min on 16 vCPUs (Intel Xeon).", "RPBE relaxation, 4 runs: from 18 s (4 atoms, 16×16×16 k-mesh, 4 steps) to 6.3 min (8 atoms, 392 k-points, spin-polarised, 17 steps) on 16 vCPUs, summing to 12 min.", "RPBE relaxation (4 atoms, 9×9×9 k-mesh, 4 steps): 21 s on 4 vCPUs (Intel Xeon).", "RPBE single point with band energies, 2 runs (4 atoms, 16×16×16 k-mesh, spin-polarised): 11 s (bands at 5 k-points) and 12 s (bands at 145 k-points) on 4 vCPUs (Intel Xeon).", "Together these used 4.2 vCPU-hours."]}}